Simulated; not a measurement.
{"formula": "Sn0.619Hf0.381O2", "space_group": "P4_2/mnm", "property": "random alloy", "of": {"alloy": "Sn1-xHfxO2", "x": 0.381}, "method": {"name": "r²SCAN on a special quasirandom cell of 126 atoms, at 0 K and without the entropy of mixing; the gap is HSE06's without spin–orbit coupling, self-consistent on one k-point, plus what a dense mesh adds in the end members, and with degenerate band edges averaged", "program": "The DFT code, and icet 4.0 for the arrangement", "known_error": "In our tests on 31 oxides and halides of Zn, Cd, Ga, In, Ge, Sn or Sb, HSE06's gap was nearly always narrower than the measured one, by 0.55 eV on average; in 15 alloys, mostly of tetrahedral semiconductors, its bowing was 0.2 eV off on average."}, "notes": ["The distances are means over each shared site's 6 nearest atoms.", "The formation energy is relative to hcp Hf, grey Sn and O₂ molecules."], "values": {"band_gap_eV": 3.92, "band_gap_with_spin_orbit_eV": 3.92, "gap_type": "direct", "valence_top_at": "Γ", "conduction_bottom_at": "Γ", "bowing_at_this_x_eV": -0.08, "end_members_gaps_in_this_structure_eV": {"SnO2": 2.84, "HfO2": 5.63}, "mixing_energy_meV_per_atom": 14.6, "interaction_parameter_eV_per_shared_site": 0.185, "formation_energy_eV_per_atom": -2.575, "density_g_per_cm3": 7.81, "volume_Å3_per_atom": 12.29, "volume_above_vegards_law_percent": 0.2, "mean_nearest_neighbour_distances_Å": {"Sn–O": 2.07, "Hf–O": 2.09}}, "structure": {"cell": {"a": 4.792, "c": 3.211}, "sites": [[{"Sn": 0.619, "Hf": 0.381}, "2a", 0, 0, 0], ["O", "4f", 0.3052, 0.3052, 0]], "relaxed_in": "r²SCAN", "starting_structure": "one between the relaxed SnO2 and HfO2, both begun in the structure of SnO2, which is a measured one from the Crystallography Open Database"}, "ground_state": {"method": "r²SCAN", "program": "dft", "energy_above_hull_meV_per_atom": 30}, "notes_on_the_results": {"notes": ["Among measured and predicted phases the hull is of SnO2 (P4_2/mnm) and HfO2 (P2_1/c), and lies 15 meV per atom below the end members in this structure, from which the mixing energy is taken.", "The structure is the supercell's average, in SnO2's symmetry, and the atoms lie up to 0.04 Å from its sites. A learned potential took the relaxation's first steps, and DFT finished it."]}, "run_times": {"this_property": ["r²SCAN single point, 4 runs (6 atoms): from 4 s (72 k-points) to 11 s (168 k-points) on 4 vCPUs, summing to 29 s.", "r²SCAN relaxation (6 atoms, 175 k-points, 5 steps): 5 s on 4 vCPUs (Intel Xeon).", "r²SCAN single point with band energies, 2 runs (6 atoms, 175 k-points): 4 s (bands at 3 k-points) and 9 s (bands at 93 k-points) on 4 vCPUs (Intel Xeon).", "r²SCAN+SOC single point with band energies (6 atoms, 72 k-points, bands at 9 k-points): 6 s on 4 vCPUs (Intel Xeon).", "The learned potential PET-MAD, first guess at the structure, which DFT may not use (6 atoms): 11 s on 4 vCPUs (AMD EPYC).", "r²SCAN single point, 4 runs (6 atoms): from 7 s (175 k-points, spin-polarised) to 9 s (90 k-points, spin-polarised) on 4 vCPUs (AMD EPYC), summing to 30 s.", "r²SCAN relaxation, 3 runs (6 atoms): from 5 s (72 k-points, 2 steps) to 8 s (54 k-points, 7 steps) on 4 vCPUs (AMD EPYC), summing to 21 s.", "r²SCAN relaxation (126 atoms, 2×2×2 k-mesh, 5 steps): 1.7 min on 16 vCPUs (AMD EPYC).", "r²SCAN single point with band energies, 4 runs (6 atoms): from 4 s (21 k-points, bands at 5 k-points) to 6 s (175 k-points, bands at 93 k-points) on 4 vCPUs (AMD EPYC), summing to 20 s.", "r²SCAN single point with band energies (126 atoms, 1 k-point, bands at 1 k-point): 20 s on 16 vCPUs (AMD EPYC).", "The learned potential PET-MAD, relaxations of the shaken end members, with the choice of their supercell (126 atoms): 70 s on 4 vCPUs (AMD EPYC).", "HSE06 single point with band energies, 4 runs (6 atoms, bands at 5 k-points): from 8 s (175 k-points) to 9 s (21 k-points) on 16 vCPUs (AMD EPYC), summing to 35 s.", "icet and the learned potential PET-MAD, search for a special quasirandom structure, and its relaxation to start DFT from (126 atoms): 66 s on 4 vCPUs (AMD EPYC).", "r²SCAN+SOC single point with band energies, 2 runs (6 atoms, 21 k-points, bands at 5 k-points): 6 to 8 s each on 4 vCPUs (AMD EPYC).", "HSE06 single point with unfolded bands (126 atoms, 1 k-point, bands at 1 k-point): 25 min on 16 vCPUs (AMD EPYC).", "Together these used 7.7 vCPU-hours.", "Of these, the runs added for a random alloy's supercell (methods run: r²SCAN, a learned potential, HSE06, r²SCAN+SOC) used 7.7 vCPU-hours.", "A calculation may also rest on runs that weren't added for it.", "Its runs, timed or not, include those on its pure end members."]}}